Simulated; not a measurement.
{"formula": "HfO2", "space_group": "P2_1/c", "property": "a dopant's or impurity's charge states, levels and formation energy", "of": {"defect": "interstitial Ru"}, "series": ["Guests between the atoms in HfO2 (P2_1/c)", "Ru between the atoms in different crystals"], "results": {"r²SCAN": {"method": {"name": "r²SCAN supercell at one k-point, searched from several starting structures in PBEsol, corrected for its size, and set against HSE06's band edges, with the energies of the states that are stable or nearly so from a larger supercell of 144 atoms", "program": "VASP 6.6.1 for the supercells and the alignment of the band edges, and our DFT code for the host's permittivities, gap in HSE06 and competing phases, with our own scripts for the search, the relaxations and the size correction", "known_error": "As it's run here, against 10 measured levels of interstitials (all in Si or Ge), this method was 0.08 eV off on average, or 7% of the gap (18% at worst), where guessing mid-gap is 27% off. Any that it didn't find in the gap (2) count as at its edge. That passed our mark. As it's run here, against 33 measured levels of 4d and 5d metals on a site (21 in Si or Ge), this method was 0.18 eV off on average, or 14% of the gap (35% at worst), and mostly too high, where guessing mid-gap is 26% off. Any that it didn't find in the gap (5) count as at its edge. That passed our mark. The tests of the method as it's run here weren't blind: the calculation, and our rules for which values count, were refined after results on those cases had been seen, though nothing was fitted to them. Formation energies were checked only for 8 interstitial 3d metals in Si, and were 0.43 eV (16%) from measured ones on average, and mostly too low.", "formation_energies": "They are VASP's, all lowered by 0.08 eV, which is our DFT code's difference from it on single points at a charge of +1, each with its own elements. That is because VASP's PAW files here are lighter. At a charge of +5 the shifted energy still lies about 0.23 eV above our DFT code's."}, "values": {"host_band_gap_in_HSE06_eV": 5.68, "stable_charges": [5, 4, 3, 2, 1, 0, -2], "transition_levels": [{"charges": "+5/+4", "above_valence_band_eV": 0.01, "below_conduction_band_eV": 5.67}, {"charges": "+4/+3", "above_valence_band_eV": 1.06, "below_conduction_band_eV": 4.62}, {"charges": "+3/+2", "above_valence_band_eV": 1.82, "below_conduction_band_eV": 3.86}, {"charges": "+2/+1", "above_valence_band_eV": 2.64, "below_conduction_band_eV": 3.04}, {"charges": "+1/0", "above_valence_band_eV": 3.73, "below_conduction_band_eV": 1.96}, {"charges": "0/-2", "above_valence_band_eV": 4.7, "below_conduction_band_eV": 0.98}], "formation_energy_with_fermi_level_at_valence_band_top_eV": {"+6": -3.67, "+5": -4.07, "+4": -4.06, "+3": -3.0, "+2": -1.18, "+1": 1.47, "0": 5.19, "-1": 10.05, "-2": 14.6}, "formation_energy_with_fermi_level_in_mid_gap_eV": 4.31, "growth_for_these_energies": {"favours_the_defect": "most", "chemical_potentials_from_elements_at_0_K_eV": {"Ru": 0.0}, "in_equilibrium_with": ["elemental Ru"]}, "unpaired_electrons": {"+5": 1, "+4": 2, "+3": 1, "+2": 0, "+1": 1, "0": 0, "-2": 0}, "capture_of_a_carrier": {"charge_before": 2, "captures": "electron", "zero_phonon_line_eV": 3.04, "relaxation_energy_eV": 2.06, "mean_phonon_energy_meV": null, "huang_rhys_factor": null, "classical_barrier_to_nonradiative_capture_eV": null, "emission_peak_if_radiative_eV": 0.98, "emission_width_at_300_K_eV": null}}, "bader_charges": {"method": "Bader's partition of r²SCAN's density in our DFT code, on VASP's structures and spins, in units of e. They are usually much smaller than formal charges.", "by_the_cell's_charge": {"+5": {"guest": 1.86, "nearest_neighbours": [{"element": "O", "count": 6, "mean_charge": -1.16, "in_the_perfect_crystal": -1.36}]}, "+4": {"guest": 1.7, "nearest_neighbours": [{"element": "O", "count": 6, "mean_charge": -1.22, "in_the_perfect_crystal": -1.36}]}, "+3": {"guest": 1.37, "nearest_neighbours": [{"element": "O", "count": 6, "mean_charge": -1.26, "in_the_perfect_crystal": -1.36}]}, "+2": {"guest": 1.01, "nearest_neighbours": [{"element": "O", "count": 6, "mean_charge": -1.29, "in_the_perfect_crystal": -1.36}]}, "+1": {"guest": 0.63, "nearest_neighbours": [{"element": "Hf", "count": 2, "mean_charge": 2.62, "in_the_perfect_crystal": 2.73}, {"element": "O", "count": 4, "mean_charge": -1.29, "in_the_perfect_crystal": -1.34}]}, "0": {"guest": 0.24, "nearest_neighbours": [{"element": "Hf", "count": 2, "mean_charge": 2.59, "in_the_perfect_crystal": 2.73}, {"element": "O", "count": 4, "mean_charge": -1.3, "in_the_perfect_crystal": -1.34}]}, "−2": {"guest": -0.4, "nearest_neighbours": [{"element": "O", "count": 3, "mean_charge": -1.31, "in_the_perfect_crystal": -1.36}]}}}, "second_code": {"method": "Our DFT code repeated the stable states in r²SCAN as single points on VASP's structures and spins, with its own PAW files and its own energies of the elements. It then searched each for a lower electronic state, with the spin free and the atoms held. The structures, the band edges, any change in a larger supercell and any hydrogen-like estimate are taken from the first calculation, so those aren't checked.", "levels_above_valence_band": {"(+5/+4)": {"VASP_eV": 0.01, "dft_eV": 0.08, "difference_as_percent_of_the_gap": 1.2}, "(+4/+3)": {"VASP_eV": 1.06, "dft_eV": 1.13, "difference_as_percent_of_the_gap": 1.3}, "(+3/+2)": {"VASP_eV": 1.82, "dft_eV": 1.99, "difference_as_percent_of_the_gap": 3.0}, "(+2/+1)": {"VASP_eV": 2.64, "dft_eV": 2.56, "difference_as_percent_of_the_gap": -1.4}, "(+1/0)": {"VASP_eV": 3.73, "dft_eV": 3.76, "difference_as_percent_of_the_gap": 0.6}, "(0/−2)": {"VASP_eV": 4.7, "dft_eV": 4.71, "difference_as_percent_of_the_gap": 0.2}}, "formation_energy_from_the_elements_in_mid_gap": {"VASP_eV": 4.39, "dft_eV": 4.31, "difference_as_percent": -1.8}, "search_by_charge": {"+5": "It found no state more than 0.05 eV lower.", "+4": "It found no state more than 0.05 eV lower.", "+3": "It found no state more than 0.05 eV lower.", "+2": "It found no state more than 0.05 eV lower.", "+1": "It found no state more than 0.05 eV lower.", "0": "It found no state more than 0.05 eV lower.", "−2": "It found no state more than 0.05 eV lower."}}, "g0w0": {"method": "Our DFT code ran G₀W₀ from r²SCAN, without spin–orbit coupling, on the host's own cell, with a k-mesh of 3×3×3, and on the defect's closed shells, with the supercell's 72 sites and one k-point. A closed shell's quasiparticle gives the level with the atoms held, and our own code corrects that for the cell's size, taking its charge as a point. VASP's energy of the relaxation that follows is added where an electron leaves, and subtracted where one arrives. A level that takes several electrons at once is the mean of its steps. These levels weren't converged in the cell's size or checked against measurements, and a d or f level can depend strongly on the functional from which G₀W₀ starts.", "host's_gap_eV": 6.11, "levels": {"(+3/+2)": {"r²SCAN's_level_as_percent_of_HSE06's_gap": 32, "G₀W₀'s_level_above_its_valence_band_eV": 1.91, "as_percent_of_its_gap": 31, "steps": [{"from_charge": 2, "to_charge": 3, "G₀W₀'s_level_with_the_atoms_held_eV": 0.83, "r²SCAN's_relaxation_energy_eV": 1.08, "change_in_a_larger_supercell_eV": -0.01}]}, "(+2/+1)": {"r²SCAN's_level_as_percent_of_HSE06's_gap": 46, "G₀W₀'s_level_above_its_valence_band_eV": 2.79, "as_percent_of_its_gap": 46, "steps": [{"from_charge": 2, "to_charge": 1, "G₀W₀'s_level_with_the_atoms_held_eV": 4.82, "r²SCAN's_relaxation_energy_eV": 2.06, "change_in_a_larger_supercell_eV": 0.03}]}, "(+1/0)": {"r²SCAN's_level_as_percent_of_HSE06's_gap": 66, "G₀W₀'s_level_above_its_valence_band_eV": 3.93, "as_percent_of_its_gap": 64, "steps": [{"from_charge": 0, "to_charge": 1, "G₀W₀'s_level_with_the_atoms_held_eV": 3.0, "r²SCAN's_relaxation_energy_eV": 0.93}]}, "(0/−2)": {"r²SCAN's_level_as_percent_of_HSE06's_gap": 83, "G₀W₀'s_level_above_its_valence_band_eV": 5.0, "as_percent_of_its_gap": 82, "steps": [{"from_charge": 0, "to_charge": -1, "G₀W₀'s_level_with_the_atoms_held_eV": 6.06, "r²SCAN's_relaxation_energy_eV": 0.84, "change_in_a_larger_supercell_eV": 0.02}, {"from_charge": -2, "to_charge": -1, "G₀W₀'s_level_with_the_atoms_held_eV": 3.84, "r²SCAN's_relaxation_energy_eV": 0.93}]}}}}, "HSE06": {"method": {"name": "HSE06 supercell at one k-point, with the atoms relaxed from where r²SCAN left them after a search in PBEsol, and also from where the other hybrid did, and corrected for its size, with r²SCAN's changes of energy in a larger supercell of 144 atoms", "program": "Our DFT code, after the semilocal runs in VASP 6.6.1, with our own scripts for the search, the relaxations and the size correction", "known_error": "As it's run here, against 9 measured levels of interstitials (all in Si or Ge), this method was 0.13 eV off on average, or 12% of the gap (28% at worst), where guessing mid-gap is 26% off. Any that it didn't find in the gap (2) count as at its edge. That missed our pass mark, since it lacked over a fifth of the levels. It gave no value for 1 more. As it's run here, against 33 measured levels of 4d and 5d metals on a site (21 in Si or Ge), this method was 0.12 eV off on average, or 10% of the gap (32% at worst), and mostly too high, where guessing mid-gap is 26% off. Any that it didn't find in the gap (6) count as at its edge. That passed our mark. The tests of the method as it's run here weren't blind: the calculation, and our rules for which values count, were refined after results on those cases had been seen, though nothing was fitted to them."}, "values": {"host_band_gap_eV": 5.72, "stable_charges": [4, 3, 2, 1, 0, -2], "transition_levels": [{"charges": "+4/+3", "above_valence_band_eV": 0.99, "below_conduction_band_eV": 4.74}, {"charges": "+3/+2", "above_valence_band_eV": 1.84, "below_conduction_band_eV": 3.88}, {"charges": "+2/+1", "above_valence_band_eV": 2.69, "below_conduction_band_eV": 3.03}, {"charges": "+1/0", "above_valence_band_eV": 3.87, "below_conduction_band_eV": 1.85}, {"charges": "0/-2", "above_valence_band_eV": 4.92, "below_conduction_band_eV": 0.8}], "capture_of_a_carrier": {"charge_before": 2, "captures": "electron", "zero_phonon_line_eV": 3.03, "relaxation_energy_eV": 2.21, "mean_phonon_energy_meV": null, "huang_rhys_factor": null, "classical_barrier_to_nonradiative_capture_eV": null, "emission_peak_if_radiative_eV": null, "emission_width_at_300_K_eV": null}}}, "DD-RSH-CAM": {"method": {"name": "DD-RSH-CAM supercell at one k-point, with the atoms relaxed from where r²SCAN left them after a search in PBEsol, and also from where the other hybrid did, and corrected for its size, with r²SCAN's changes of energy in a larger supercell of 144 atoms", "program": "Our DFT code, after the semilocal runs in VASP 6.6.1, with our own scripts for the search, the relaxations and the size correction", "known_error": "As it's run here, against 9 measured levels of interstitials (all in Si or Ge), this method was 0.23 eV off on average, or 20% of the gap (54% at worst), and mostly too high, where guessing mid-gap is 26% off. Any that it didn't find in the gap (2) count as at its edge. That missed our pass mark, since it lacked over a fifth of the levels. It gave no value for 1 more. As it's run here, against 31 measured levels of 4d and 5d metals on a site (21 in Si or Ge), this method was 0.17 eV off on average, or 13% of the gap (32% at worst), and mostly too high, where guessing mid-gap is 25% off. Any that it didn't find in the gap (6) count as at its edge. That passed our mark. It gave no value for 2 more. The tests of the method as it's run here weren't blind: the calculation, and our rules for which values count, were refined after results on those cases had been seen, though nothing was fitted to them."}, "values": {"host_band_gap_eV": 6.84, "stable_charges": [5, 4, 3, 2, 1, 0, -2], "transition_levels": [{"charges": "+5/+4", "above_valence_band_eV": 0.41, "below_conduction_band_eV": 6.44}, {"charges": "+4/+3", "above_valence_band_eV": 1.59, "below_conduction_band_eV": 5.26}, {"charges": "+3/+2", "above_valence_band_eV": 2.44, "below_conduction_band_eV": 4.4}, {"charges": "+2/+1", "above_valence_band_eV": 3.39, "below_conduction_band_eV": 3.45}, {"charges": "+1/0", "above_valence_band_eV": 4.73, "below_conduction_band_eV": 2.11}, {"charges": "0/-2", "above_valence_band_eV": 5.8, "below_conduction_band_eV": 1.04}], "capture_of_a_carrier": {"charge_before": 2, "captures": "electron", "zero_phonon_line_eV": 3.45, "relaxation_energy_eV": 2.31, "mean_phonon_energy_meV": null, "huang_rhys_factor": null, "classical_barrier_to_nonradiative_capture_eV": null, "emission_peak_if_radiative_eV": 1.14, "emission_width_at_300_K_eV": null}}}}, "agreement": "The functionals r²SCAN, HSE06 and DD-RSH-CAM agree that this defect can turn positive (a donor level) or negative (an acceptor level), but not on its charges: in r²SCAN and DD-RSH-CAM it is stable at a charge of +5, +4, +3, +2, +1, 0 and −2; in HSE06 at +4, +3, +2, +1, 0 and −2. A level counts here however deep it is, and needn't dope the crystal. Of the levels that can be compared, (+4/+3) differs most: r²SCAN, HSE06 and DD-RSH-CAM put it 19%, 17% and 23% of the way up their gaps, and differ by 6% of the gap. These results aren't independent: the hybrids start from r²SCAN's structures and spins, or from each other's, and try no other charge, and r²SCAN takes HSE06's band edges. At a charge of +5 their spins differ, with a net moment of 1 μB in r²SCAN, 3 μB in HSE06 and 3 μB in DD-RSH-CAM.", "formation_energy_from_the_elements_in_mid_gap": {"about": "The guest comes from its element at 0 K, and any atom that it replaces returns to its own, so no compound limits their chemical potentials. The Fermi level is in the middle of HSE06's gap, and each method has its own lowest charge there. The elements have r²SCAN's structures and magnetic orders in each method, but for weak moments and moves worth under 0.05 eV, and any change that r²SCAN found in a larger supercell is added in each. Unless it's noted otherwise, the r²SCAN and rev-vdW-DF2 values are VASP's, shifted by our DFT code's difference from it on single points in r²SCAN. The HSE06 value comes from the same code and supercells as its levels, with no dispersion forces. The rev-vdW-DF2 value comes from single points in VASP on r²SCAN's structures and spins, at each charge within 0.5 eV of the lowest in r²SCAN. HSE06's and rev-vdW-DF2's formation energies haven't been checked against measurements. HSE06's value rests on elemental Ru, and a hybrid is poorly suited to a metal with partly filled d bands.", "r²SCAN": {"program": "VASP, shifted towards our DFT code", "charge": 1, "energy_eV": 4.31}, "HSE06": {"program": "our DFT code", "charge": 1, "energy_eV": 3.86, "by_charge_with_fermi_level_at_valence_band_top_eV": {"+4": -4.52, "+3": -3.54, "+2": -1.7, "+1": 0.99, "0": 4.87, "−2": 14.71}}, "rev-vdW-DF2": {"program": "VASP, shifted towards our DFT code", "charge": 1, "energy_eV": 4.47}, "agreement": {"on_the_sign": "they agree", "spread_eV": 0.61, "spread_as_percent_of_the_mean_size": 14}}, "explaining_quantities": {"about": "These are for the first supercell, and the charges that came out stable, except those whose energy is only an estimate. Each functional relaxes from the last one's structure, and stops once it's predicted to gain under 8 meV more (16 in r²SCAN, after its first step), so distances may be a few hundredths of an Å off its own minimum, or still the last one's. One k-point can split bonds that should be equal, by as much as 6% for a soft centre in a narrow gap, and so a splitting of that size doesn't show a real distortion. A guest's move off its site may be false too. Orbitals are Kohn–Sham ones at the supercell's one k-point, which misses the band edges, and count from that functional's own valence-band top with no correction for the cell's charge, so they aren't transition levels. The nearest atoms needn't all be bonded.", "host_band_edges_on_r²SCAN's_structure_with_the_mean_potentials_aligned": {"r²SCAN": {"valence_band_top_eV": 0.0, "conduction_band_bottom_eV": 4.55}, "HSE06": {"valence_band_top_eV": -0.7, "conduction_band_bottom_eV": 4.98}}, "host_static_permittivity_in_r²SCAN_principal_values": [14.6, 18.2, 20.1], "r²SCAN": {"moments_and_shares": "within VASP's atomic spheres", "by_charge": {"+5": {"nearest_atoms_Å": {"O": [1.86, 1.86, 1.97, 1.96, 2.12, 2.12]}, "largest_move_of_a_host_atom_Å": 0.53, "the_cell's_moment_μB": 1, "moment_on_the_guest_μB": 0.72, "highest_filled_orbital": {"eV": -0.19, "percent_on_the_guest": 34}, "lowest_empty_orbital": {"eV": 0.31, "percent_on_the_guest": 49}}, "+4": {"nearest_atoms_Å": {"O": [1.91, 1.91, 2.0, 2.0, 2.14, 2.14]}, "largest_move_of_a_host_atom_Å": 0.51, "the_cell's_moment_μB": 2, "moment_on_the_guest_μB": 1.41, "highest_filled_orbital": {"eV": 0.09, "percent_on_the_guest": 55}, "lowest_empty_orbital": {"eV": 1.34, "percent_on_the_guest": 68}}, "+3": {"nearest_atoms_Å": {"O": [1.99, 1.99, 2.03, 2.03, 2.19, 2.2]}, "largest_move_of_a_host_atom_Å": 0.45, "the_cell's_moment_μB": 1, "moment_on_the_guest_μB": 0.79, "highest_filled_orbital": {"eV": 0.93, "percent_on_the_guest": 70}, "lowest_empty_orbital": {"eV": 1.9, "percent_on_the_guest": 75}}, "+2": {"nearest_atoms_Å": {"O": [2.04, 2.04, 2.08, 2.12, 2.14, 2.14], "Hf": [2.54]}, "largest_move_of_a_host_atom_Å": 0.32, "the_cell's_moment_μB": 0, "highest_filled_orbital": {"eV": 1.19, "percent_on_the_guest": 76}, "lowest_empty_orbital": {"eV": 3.7, "percent_on_the_guest": 66}}, "+1": {"nearest_atoms_Å": {"O": [2.07, 2.07, 2.09, 2.09], "Hf": [2.52, 2.53]}, "largest_move_of_a_host_atom_Å": 0.26, "the_cell's_moment_μB": 1, "moment_on_the_guest_μB": 0.86, "highest_filled_orbital": {"eV": 2.19, "percent_on_the_guest": 80}, "lowest_empty_orbital": {"eV": 3.53, "percent_on_the_guest": 78}}, "0": {"nearest_atoms_Å": {"O": [2.08, 2.1, 2.1, 2.12], "Hf": [2.46, 2.52]}, "largest_move_of_a_host_atom_Å": 0.28, "the_cell's_moment_μB": 0, "highest_filled_orbital": {"eV": 2.72, "percent_on_the_guest": 80}, "lowest_empty_orbital": {"eV": 4.59, "percent_on_the_guest": 10}}, "-2": {"nearest_atoms_Å": {"O": [2.04, 2.12, 2.19, 2.49], "Hf": [2.51]}, "largest_move_of_a_host_atom_Å": 0.41, "the_cell's_moment_μB": 0, "highest_filled_orbital": {"eV": 3.04, "percent_on_the_guest": 71}, "lowest_empty_orbital": {"eV": 4.82, "percent_on_the_guest": 3}}}}, "HSE06": {"moments_and_shares": "Hirshfeld's and Voronoi's, in our DFT code", "by_charge": {"+4": {"nearest_atoms_Å": {"O": [1.89, 1.89, 1.98, 1.98, 2.11, 2.11]}, "largest_move_of_a_host_atom_Å": 0.54, "the_cell's_moment_μB": 2, "moment_on_the_guest_μB": 1.38, "highest_filled_orbital": {"eV": -0.01, "percent_on_the_guest": 43}, "lowest_empty_orbital": {"eV": 2.63, "percent_on_the_guest": 59}}, "+3": {"nearest_atoms_Å": {"O": [1.97, 1.97, 2.01, 2.01, 2.19, 2.19]}, "largest_move_of_a_host_atom_Å": 0.46, "the_cell's_moment_μB": 1, "moment_on_the_guest_μB": 0.77, "highest_filled_orbital": {"eV": 0.76, "percent_on_the_guest": 57}, "lowest_empty_orbital": {"eV": 3.33, "percent_on_the_guest": 66}}, "+2": {"nearest_atoms_Å": {"O": [2.03, 2.03, 2.06, 2.1, 2.13, 2.14]}, "largest_move_of_a_host_atom_Å": 0.34, "the_cell's_moment_μB": 0, "highest_filled_orbital": {"eV": 1.12, "percent_on_the_guest": 65}, "lowest_empty_orbital": {"eV": 5.21, "percent_on_the_guest": 54}}, "+1": {"nearest_atoms_Å": {"O": [2.06, 2.06, 2.07, 2.07], "Hf": [2.52, 2.53]}, "largest_move_of_a_host_atom_Å": 0.26, "the_cell's_moment_μB": 1, "moment_on_the_guest_μB": 0.82, "highest_filled_orbital": {"eV": 2.12, "percent_on_the_guest": 70}, "lowest_empty_orbital": {"eV": 4.98, "percent_on_the_guest": 64}}, "0": {"nearest_atoms_Å": {"O": [2.08, 2.09, 2.09, 2.11], "Hf": [2.46, 2.5]}, "largest_move_of_a_host_atom_Å": 0.26, "the_cell's_moment_μB": 0, "highest_filled_orbital": {"eV": 2.91, "percent_on_the_guest": 69}, "lowest_empty_orbital": {"eV": 5.71, "percent_on_the_guest": 6}}, "-2": {"nearest_atoms_Å": {"O": [2.02, 2.11, 2.19, 2.48], "Hf": [2.52]}, "largest_move_of_a_host_atom_Å": 0.39, "the_cell's_moment_μB": 0, "highest_filled_orbital": {"eV": 3.36, "percent_on_the_guest": 60}, "lowest_empty_orbital": {"eV": 5.98, "percent_on_the_guest": 2}}}}, "DD-RSH-CAM": {"moments_and_shares": "Hirshfeld's and Voronoi's, in our DFT code", "by_charge": {"+5": {"nearest_atoms_Å": {"O": [1.87, 1.87, 1.89, 1.89, 2.0, 2.0]}, "largest_move_of_a_host_atom_Å": 0.66, "the_cell's_moment_μB": 3, "moment_on_the_guest_μB": 2.01, "highest_filled_orbital": {"eV": -0.21, "percent_on_the_guest": 1}, "lowest_empty_orbital": {"eV": 2.87, "percent_on_the_guest": 53}}, "+4": {"nearest_atoms_Å": {"O": [1.88, 1.88, 1.96, 1.96, 2.1, 2.1]}, "largest_move_of_a_host_atom_Å": 0.56, "the_cell's_moment_μB": 2, "moment_on_the_guest_μB": 1.47, "highest_filled_orbital": {"eV": -0.05, "percent_on_the_guest": 41}, "lowest_empty_orbital": {"eV": 3.95, "percent_on_the_guest": 60}}, "+3": {"nearest_atoms_Å": {"O": [1.97, 1.97, 1.99, 1.99, 2.18, 2.18]}, "largest_move_of_a_host_atom_Å": 0.47, "the_cell's_moment_μB": 1, "moment_on_the_guest_μB": 0.81, "highest_filled_orbital": {"eV": 0.71, "percent_on_the_guest": 55}, "lowest_empty_orbital": {"eV": 4.77, "percent_on_the_guest": 67}}, "+2": {"nearest_atoms_Å": {"O": [2.02, 2.02, 2.06, 2.09, 2.13, 2.13]}, "largest_move_of_a_host_atom_Å": 0.34, "the_cell's_moment_μB": 0, "highest_filled_orbital": {"eV": 1.06, "percent_on_the_guest": 65}, "lowest_empty_orbital": {"eV": 6.62, "percent_on_the_guest": 50}}, "+1": {"nearest_atoms_Å": {"O": [2.05, 2.05, 2.07, 2.06], "Hf": [2.51, 2.52]}, "largest_move_of_a_host_atom_Å": 0.26, "the_cell's_moment_μB": 1, "moment_on_the_guest_μB": 0.84, "highest_filled_orbital": {"eV": 2.14, "percent_on_the_guest": 69}, "lowest_empty_orbital": {"eV": 6.39, "percent_on_the_guest": 57}}, "0": {"nearest_atoms_Å": {"O": [2.08, 2.08, 2.09, 2.09], "Hf": [2.45, 2.49]}, "largest_move_of_a_host_atom_Å": 0.25, "the_cell's_moment_μB": 0, "highest_filled_orbital": {"eV": 3.2, "percent_on_the_guest": 70}, "lowest_empty_orbital": {"eV": 6.85, "percent_on_the_guest": 6}}, "-2": {"nearest_atoms_Å": {"O": [2.01, 2.1, 2.19, 2.48]}, "largest_move_of_a_host_atom_Å": 0.39, "the_cell's_moment_μB": 0, "highest_filled_orbital": {"eV": 3.75, "percent_on_the_guest": 50}, "lowest_empty_orbital": {"eV": 7.09, "percent_on_the_guest": 2}}}}}, "structure": {"host": {"relaxed_in": "r²SCAN", "relaxed_by": "our DFT code", "cell": {"a": 5.113, "b": 5.182, "c": 5.295, "beta": 99.47}, "sites": [["Hf", "4e", 0.2237, 0.0419, 0.2917], ["O", "4e", 0.052, 0.7423, 0.5215], ["O", "4e", 0.4299, 0.1661, 0.6561]], "starting_structure": "a measured one from the Crystallography Open Database"}, "defect_in_r²SCAN": {"supercell_vectors_Å": [[5.978, -5.182, -5.23], [5.978, 5.182, -5.23], [3.385, 0.0, 10.441]], "the_16_nearest_atoms_from_the_guest_by_charge_Å": {"+5": [["O", 0.12, -0.79, 1.67], ["O", -0.12, 0.79, -1.67], ["O", 0.54, -1.67, -0.87], ["O", -0.55, 1.68, 0.87], ["O", 1.87, 0.98, 0.01], ["O", -1.88, -0.98, -0.01], ["Hf", -2.01, 0.29, 1.71], ["Hf", 2.01, -0.29, -1.71], ["Hf", 1.39, -2.54, 1.1], ["Hf", -1.39, 2.54, -1.1], ["O", -2.89, 1.33, -0.06], ["O", 2.89, -1.33, 0.05], ["Hf", 1.28, 2.83, 1.14], ["Hf", -1.28, -2.83, -1.14], ["O", 1.86, 1.35, 2.54], ["O", -1.87, -1.35, -2.55]], "+4": [["O", 0.11, -0.82, 1.72], ["O", -0.11, 0.82, -1.72], ["O", 0.56, -1.71, -0.87], ["O", -0.56, 1.71, 0.87], ["O", 1.89, 1.0, 0.0], ["O", -1.89, -1.0, 0.0], ["Hf", -1.96, 0.29, 1.72], ["Hf", 1.96, -0.29, -1.73], ["Hf", 1.36, -2.52, 1.1], ["Hf", -1.36, 2.52, -1.1], ["O", 2.88, -1.31, 0.06], ["O", -2.88, 1.31, -0.06], ["Hf", 1.26, 2.83, 1.13], ["Hf", -1.26, -2.82, -1.13], ["O", 1.87, 1.35, 2.55], ["O", -1.87, -1.35, -2.55]], "+3": [["O", 0.02, -0.86, 1.79], ["O", -0.02, 0.86, -1.8], ["O", 0.56, -1.74, -0.88], ["O", -0.56, 1.74, 0.88], ["O", 1.93, 1.04, -0.02], ["O", -1.93, -1.04, 0.01], ["Hf", -1.9, 0.26, 1.73], ["Hf", 1.9, -0.25, -1.73], ["Hf", 1.32, -2.47, 1.09], ["Hf", -1.32, 2.47, -1.1], ["O", 2.87, -1.3, 0.06], ["O", -2.87, 1.3, -0.07], ["Hf", 1.26, 2.83, 1.13], ["Hf", -1.26, -2.83, -1.13], ["O", 1.86, 1.35, 2.54], ["O", -1.86, -1.35, -2.55]], "+2": [["O", 1.26, 1.28, -0.97], ["O", -1.13, -1.16, 1.25], ["O", -1.43, 1.51, 0.1], ["O", 0.76, 1.16, 1.6], ["O", -0.62, -1.53, -1.36], ["O", 1.67, -1.24, -0.5], ["Hf", 0.67, -0.22, -2.44], ["Hf", 0.25, -2.6, 0.45], ["Hf", 2.56, 0.12, 0.89], ["O", 1.32, -1.46, 2.09], ["Hf", 0.24, 2.85, 0.38], ["Hf", -2.79, 0.1, 0.88], ["O", -1.04, 0.91, -2.63], ["Hf", -0.22, -0.35, 3.07], ["O", -1.93, 0.81, 2.7], ["O", -3.36, -1.33, -0.55]], "+1": [["O", 0.54, -1.79, -0.89], ["O", -0.57, 1.78, 0.9], ["O", -0.05, -0.95, 1.86], ["O", 0.04, 0.93, -1.87], ["Hf", -1.87, 0.18, 1.68], ["Hf", 1.86, -0.21, -1.7], ["O", 2.33, 1.25, -0.14], ["O", -2.36, -1.29, 0.14], ["Hf", -1.28, 2.39, -1.07], ["Hf", 1.26, -2.42, 1.06], ["O", 2.86, -1.28, 0.06], ["O", -2.87, 1.25, -0.07], ["Hf", 1.26, 2.82, 1.11], ["Hf", -1.27, -2.84, -1.11], ["O", 1.84, 1.31, 2.48], ["O", -1.86, -1.34, -2.49]], "0": [["O", -0.71, 1.74, 0.9], ["O", 0.01, 0.8, -1.94], ["O", -0.09, -1.08, 1.8], ["O", 0.46, -1.86, -0.91], ["Hf", -1.92, -0.01, 1.53], ["Hf", 1.79, -0.35, -1.73], ["O", 2.41, 1.12, -0.24], ["Hf", -1.33, 2.21, -1.11], ["O", -2.53, -1.49, 0.08], ["Hf", 1.22, -2.54, 1.0], ["Hf", 1.17, 2.62, 1.01], ["O", 2.82, -1.44, 0.0], ["O", -2.98, 1.09, -0.14], ["O", 1.81, 1.16, 2.42], ["O", 0.4, 3.27, -0.86], ["Hf", -1.32, -2.96, -1.14]], "-2": [["O", -0.84, -1.48, 1.12], ["O", 1.61, 0.98, -0.97], ["O", -1.39, 1.7, 0.09], ["O", 1.32, 1.17, 1.76], ["Hf", -2.41, -0.15, 0.68], ["Hf", 0.95, -0.59, -2.37], ["Hf", 0.55, 2.58, 0.3], ["Hf", 0.6, -2.62, 0.12], ["Hf", 2.7, -0.15, 0.68], ["Hf", 0.13, -0.55, 2.79], ["O", -0.73, 0.6, -2.73], ["O", -0.07, -2.31, -1.89], ["O", 2.36, -1.66, -0.83], ["O", -1.6, 0.5, 2.57], ["O", 1.75, -1.66, 1.92], ["Hf", -1.91, 2.07, -1.92]]}}}, "notes": {"on all the methods": ["Charges from +6 to −2 were calculated, in a supercell of 72 atoms whose images lie 9.5 Å apart. There, at one mean-value k-point, away from Γ, VASP relaxed 164 defect structures with PBEsol, and then, with r²SCAN, the best at each charge that the defect held. A relaxation stops, often at its first step in the second functional, once it is predicted to gain under 4 meV more in the first or 8 meV in the second (16 after its first step), and that gain is counted. One that runs out of steps may have up to 50 meV left. The size correction (after Kumagai and Oba) uses a static permittivity of 15 to 20 by axis. Of the structures in PBEsol, 108 began from random places, at charges of +6, +5, +4, +3, +2, +1, 0, −1 and −2, and two of these came to no usable end. Where PBEsol left other forms near the best there, the lowest few were relaxed in r²SCAN too. Last, eleven in PBEsol began from the best structure of a nearby charge. That stage found no clearly lower state that is counted.", "Only its likeliest places and some random ones were calculated, so a lower one may have been missed.", "A guest that takes a host atom's site, and leaves that atom between the others, can count as this defect too, but the search often misses such forms. The values aren't compared with those of the two as separate defects, which may cost less.", "Only the nearest neighbours are listed, so longer bonds may be left out.", "Every value leaves out spin–orbit coupling, which in r²SCAN hardly changes the host's gap.", "The host was relaxed with its symmetry kept. On a coarser k-mesh that both codes took, VASP's gap with the supercell's PAW files differs from our DFT code's in HSE06 by −0.087 eV (−1.5%), and in DD-RSH-CAM by −0.165 eV (−2.4%). The conduction-band bottom is set by our DFT code's gap, so depths below it from VASP's cells would change by as much against VASP's own.", "DD-RSH-CAM's share of exact exchange comes from the electronic permittivity in r²SCAN, and wasn't made self-consistent. Fitted to the screening in the random-phase approximation on r²SCAN's bands, its inverse range is 1.51 Å⁻¹.", "The search can still miss a lower structure. In 91 settled defects of a random sample, twelve further random starting structures at each charge that they held lowered the least energy at some Fermi level by over 0.1 eV in 11, in r²SCAN's first supercell. The median of those falls was 0.4 eV (17% of the gap), and the largest 1.9 eV. Counting unstable charges too, 27 of 424 states fell by over 0.1 eV. This record's values include no such further random structures.", "To scale any error here, 0.1 eV is 1.8% of this crystal's gap in HSE06. The tests and other runs of ours that the methods' notes cite mostly used earlier builds of the programs."], "on r²SCAN": ["Aligned by the mean electrostatic potential, HSE06's valence-band top lies 0.70 eV below r²SCAN's, and its conduction-band bottom 0.43 eV above r²SCAN's, whose gap is 4.55 eV with the supercell's settings. Unless it is said below, a deep level stays put while those edges move, so its depth changes by that edge's shift.", "With r²SCAN, VASP also relaxed the states that are stable or nearly so in a larger supercell, of 144 atoms whose images lie 12.4 Å apart, and corrected them likewise. That changed their energies by −0.01 eV at +5, −0.02 eV at +4, −0.03 eV at +3, −0.03 eV at +2, 0.00 eV at +1, −0.01 eV at 0, +0.01 eV at −1 and +0.01 eV at −2. The results include those changes, while the structures and the relaxation that follows a capture are the first cell's. Any other charge takes the change of the nearest one that was repeated. Counting from the valence-band top, the first cell alone gave (+5/+4) at 0.03 eV; (+4/+3) at 1.07 eV; (+3/+2) at 1.83 eV; (+2/+1) at 2.61 eV; (+1/0) at 3.73 eV; (0/−2) at 4.70 eV.", "The level (0/−2) takes more than one electron at once (negative U), and there the charge −1 lies 0.16 eV higher.", "At a charge of +2, it has 6 O at 2.04 to 2.14 Å. At a charge of +1, with one unpaired electron and 82% of the atoms' spin on one Ru, it has 4 O at 2.08 Å and 2 Hf at 2.52 Å. At a charge of +3, with one unpaired electron and 78% of the atoms' spin on one Ru, it has 6 O at 1.99 to 2.20 Å. At a charge of +4, with two unpaired electrons and 73% of the atoms' spin on one Ru, it has 6 O at 1.91 to 2.14 Å. At a charge of 0, it has 4 O at 2.08 to 2.12 Å and 2 Hf at 2.46 to 2.52 Å.", "At a charge of +2 the defect can capture an electron from the conduction-band bottom, which frees 3.04 eV. The atoms then move, by 13.6 amu^½ Å in mass-weighted distance, and give 2.06 eV to phonons, so the emission peaks at 0.98 eV. Of that relaxation, 0.32 eV is the correction for the cell's size, mostly for the ions' polarisation beyond it. The motion and its forces are only those within the cell. Any error in HSE06's gap passes into these energies. So this capture's relaxation probably includes a step from one well to another, which one pair of parabolas doesn't describe, and no phonon energy, Huang–Rhys factor, barrier or width is given. This isn't the light of a transition within Ru's own d or f shells, which wasn't calculated. In our tests of an earlier version of this method in GaN, emission peaks were 0.15 to 0.9 eV too low, or 4 to 26% of its gap.", "Where Ru has a partly filled d or f shell, its levels are less sure, since r²SCAN misplaces such a shell. That near the valence-band top, and at so high a charge, (+5/+4) may not lie in the gap at all, given the error of the correction for the cell's size. At a charge of +5 the correction for the cell's size is 3.9 eV. It takes the charge as a point, and hasn't been tested here at so high a charge, so what rests on that state is less sure than usual.", "With the Fermi level less than 1.01 eV above the valence-band top its energy is below zero, so it would form until it had pushed the Fermi level back.", "At a charge of +6, where it isn't stable, the last carriers may be the band's own, which only so small a cell holds near the defect. The size correction reaches 5.3 eV in the first supercell, so the energy at a charge of +6, +5, +4 and +3 is less sure. The level (+5/+4) lies inside r²SCAN's own valence band, and would leave the gap if it moved with that edge to HSE06's. By this method, the last hole at a charge of +5 is bound hardly more deeply, if at all, than one that traps itself in the perfect crystal, which gains 0.40 eV with its self-interaction avoided. So it may belong or pass to the host, and that charge may not be stable. Its structure at a charge of +5 and −2 isn't described here, and may differ by bonds that are broken or made. HSE06 often makes so wide a gap too narrow, by a few tenths of an eV or, in the widest, by over 2 eV, so levels may lie further from one edge or both than is given, and one just inside the true gap may be missed. The edges' error also passes into the formation energies of charged states, and of those with a shallow or localised carrier.", "The chemical potentials rest on energies at 0 K in r²SCAN, by our DFT code, of the elements, the host and any competing phases, each relaxed within its symmetry and searched for lower magnetic states in small cells. Those phases were picked from lists of known and predicted crystals by earlier calculations and learned potentials' estimates, so one may have been missed. Unmeasured cells that seem to be only the host with a little of the guest weren't counted."], "on HSE06": ["Our DFT code then relaxed the perfect cell and ten of the defect's structures in HSE06, on the same lattice. The perfect cell's atoms hardly moved. The valence-band top and the gap of 5.72 eV are HSE06's by our DFT code for the crystal's own cell, whose atoms were relaxed likewise, but on a k-mesh and with its symmetry kept. That widened the gap by 0.04 eV.", "At each structure's end our DFT code searched for a lower electronic state, with the net spin free. The atoms were held in that search, so it can miss a state that is lower only once they have moved. For the states that count it found none more than 0.03 eV lower.", "At a charge of +5 the defect was also relaxed from the structure and spin that it has in DD-RSH-CAM, which gave the state that counts, whose gain on relaxing is from there.", "With r²SCAN, VASP also relaxed the states that are stable or nearly so in a larger supercell, of 144 atoms whose images lie 12.4 Å apart, and corrected them likewise. That changed their energies by −0.01 eV at +5, −0.02 eV at +4, −0.03 eV at +3, −0.03 eV at +2, 0.00 eV at +1, −0.01 eV at 0, +0.01 eV at −1 and +0.01 eV at −2. HSE06 wasn't run in that cell, and its energies at those charges are given the same changes. Any other charge takes the change of the nearest one that was repeated.", "As the Fermi level rises through the gap, the defect's charge goes from +4 to +3, then +2, then +1, then 0, then −2. (+4/+3) lies 0.99 eV above the valence-band top and 4.74 eV below the conduction-band bottom. (+3/+2) lies 1.84 eV above the valence-band top and 3.88 eV below the conduction-band bottom. (+2/+1) lies 2.69 eV above the valence-band top and 3.03 eV below the conduction-band bottom. (+1/0) lies 3.87 eV above the valence-band top and 1.85 eV below the conduction-band bottom. (0/−2) lies 4.92 eV above the valence-band top and 0.80 eV below the conduction-band bottom. It takes more than one electron at once (negative U), and there the charge −1 lies 0.15 eV higher.", "Counting from the valence-band top, the study from r²SCAN's energies, in HSE06's gap of 5.68 eV on r²SCAN's structure, has (+5/+4) at 0.01 eV; (+4/+3) at 1.06 eV; (+3/+2) at 1.82 eV; (+2/+1) at 2.64 eV; (+1/0) at 3.73 eV; (0/−2) at 4.70 eV.", "At a charge of +2, it has 6 O at 2.03 to 2.14 Å. At a charge of +3, with one unpaired electron and 76% of the atoms' spin on one Ru, it has 6 O at 1.97 to 2.19 Å. At a charge of +1, with one unpaired electron and 82% of the atoms' spin on one Ru, it has 4 O at 2.07 Å. At a charge of +4, with two unpaired electrons and 69% of the atoms' spin on one Ru, it has 6 O at 1.89 to 2.11 Å. At a charge of 0, it has 4 O at 2.08 to 2.11 Å and 2 Hf at 2.46 to 2.50 Å.", "The defect's own relaxation in HSE06 gained 0.13 eV at +6, 0.04 eV at +5, 0.04 eV at +4, 0.03 eV at +3, 0.02 eV at +2, 0.01 eV at +1, 0.01 eV at 0, 0.01 eV at −1 and 0.02 eV at −2.", "At a charge of +2 the defect can capture an electron from the conduction-band bottom, which frees 3.03 eV. The atoms then move, by 13.8 amu^½ Å in mass-weighted distance, and give 2.21 eV to phonons, so the emission peaks at 0.82 eV. Of that relaxation, 0.31 eV is the correction for the cell's size, mostly for the ions' polarisation beyond it. The motion and its forces are only those within the cell. Any error in HSE06's gap passes into these energies. So this capture's relaxation probably includes a step from one well to another, which one pair of parabolas doesn't describe, and no phonon energy, Huang–Rhys factor, barrier or width is given. This isn't the light of a transition within Ru's own d or f shells, which wasn't calculated. By these energies so much of what the capture frees goes to phonons that it would hardly give light, so its peak is only for information. This hybrid's light, as it's calculated here, wasn't checked against measurement.", "Where Ru has a partly filled d or f shell, its levels are less sure, since its starting structures and spins come from semilocal functionals, and a hybrid too can misplace such a shell.", "HSE06 often makes so wide a gap too narrow, by a few tenths of an eV or, in the widest, by over 2 eV, so levels may lie further from one edge or both than is given, and one just inside the true gap may be missed."], "on DD-RSH-CAM": ["Our DFT code then relaxed the perfect cell and ten of the defect's structures in DD-RSH-CAM, on the same lattice. The perfect cell's atoms moved by up to 0.02 Å, which gained 0.04 eV, and the defect's structures were given the same moves beforehand. The valence-band top and the gap of 6.84 eV are DD-RSH-CAM's by our DFT code for the crystal's own cell, whose atoms were relaxed likewise, but on a k-mesh and with its symmetry kept. That widened the gap by 0.09 eV. DD-RSH-CAM's share of exact exchange falls from 100% at short range to 22% at long range, which is the inverse of the crystal's electronic permittivity, and is half way between at 0.3 Å. Where a band edge is made of d levels whose shell isn't full, DD-RSH-CAM's gap can be far too wide: by 1 to 3 eV in the monoxides from MnO to NiO (Liu et al., 2020, J. Phys.: Condens. Matter 32, 015502). In our tests it is 0.7 eV too wide in TiO₂, whose shell is empty, and in LiCoO₂, whose cobalt has no moment, it is 6.5 eV where HSE06 gives 4.2.", "At each structure's end our DFT code searched for a lower electronic state, with the net spin free. The atoms were held in that search, so it can miss a state that is lower only once they have moved. At a charge of +5 the state that counts is that search's, with three unpaired electrons, and lies 0.50 eV below the state with one unpaired electron from which the search began, which is part of its gain on relaxing.", "At a charge of +5 the defect was also relaxed from the structure and spin that it has in HSE06, which gave no clearly lower state that it holds tightly.", "With r²SCAN, VASP also relaxed the states that are stable or nearly so in a larger supercell, of 144 atoms whose images lie 12.4 Å apart, and corrected them likewise. That changed their energies by −0.01 eV at +5, −0.02 eV at +4, −0.03 eV at +3, −0.03 eV at +2, 0.00 eV at +1, −0.01 eV at 0, +0.01 eV at −1 and +0.01 eV at −2. DD-RSH-CAM wasn't run in that cell, and its energies at those charges are given the same changes. Any other charge takes the change of the nearest one that was repeated.", "As the Fermi level rises through the gap, the defect's charge goes from +5 to +4, then +3, then +2, then +1, then 0, then −2. (+5/+4) lies 0.41 eV above the valence-band top and 6.44 eV below the conduction-band bottom. (+4/+3) lies 1.59 eV above the valence-band top and 5.26 eV below the conduction-band bottom. (+3/+2) lies 2.44 eV above the valence-band top and 4.40 eV below the conduction-band bottom. (+2/+1) lies 3.39 eV above the valence-band top and 3.45 eV below the conduction-band bottom. (+1/0) lies 4.73 eV above the valence-band top and 2.11 eV below the conduction-band bottom. (0/−2) lies 5.80 eV above the valence-band top and 1.04 eV below the conduction-band bottom. It takes more than one electron at once (negative U), and there the charge −1 lies 0.15 eV higher.", "Counting from the valence-band top, the study from r²SCAN's energies, in HSE06's gap of 5.7 eV, has (+5/+4) at 0.01 eV; (+4/+3) at 1.06 eV; (+3/+2) at 1.82 eV; (+2/+1) at 2.64 eV; (+1/0) at 3.73 eV; (0/−2) at 4.70 eV. That puts (+5/+4) 5.67 eV, (+4/+3) 4.62 eV, (+3/+2) 3.86 eV, (+2/+1) 3.04 eV, (+1/0) 1.96 eV and (0/−2) 0.98 eV below HSE06's conduction-band bottom.", "At a charge of +2, it has 6 O at 2.02 to 2.13 Å. At a charge of +3, with one unpaired electron and 79% of the atoms' spin on one Ru, it has 6 O at 1.97 to 2.18 Å. At a charge of +1, with one unpaired electron and 83% of the atoms' spin on one Ru, it has 4 O at 2.06 Å. At a charge of +4, with two unpaired electrons and 73% of the atoms' spin on one Ru, it has 6 O at 1.88 to 2.10 Å. At a charge of 0, it has 4 O at 2.08 Å and 2 Hf at 2.45 to 2.49 Å.", "The defect's own relaxation in DD-RSH-CAM gained 0.35 eV at +6, 0.73 eV at +5, 0.12 eV at +4, 0.07 eV at +3, 0.05 eV at +2, 0.03 eV at +1, 0.04 eV at 0, 0.02 eV at −1 and 0.04 eV at −2.", "At a charge of +2 the defect can capture an electron from the conduction-band bottom, which frees 3.45 eV. The atoms then move, by 13.8 amu^½ Å in mass-weighted distance, and give 2.31 eV to phonons, so the emission peaks at 1.14 eV. Of that relaxation, 0.32 eV is the correction for the cell's size, mostly for the ions' polarisation beyond it. The motion and its forces are only those within the cell. Any error in DD-RSH-CAM's gap passes into these energies. So this capture's relaxation probably includes a step from one well to another, which one pair of parabolas doesn't describe, and no phonon energy, Huang–Rhys factor, barrier or width is given. This isn't the light of a transition within Ru's own d or f shells, which wasn't calculated. This hybrid's light, as it's calculated here, wasn't checked against measurement.", "Where Ru has a partly filled d or f shell, its levels are less sure, since its starting structures and spins come from semilocal functionals, and a hybrid too can misplace such a shell. At a charge of +5 the correction for the cell's size is 2.7 eV. It takes the charge as a point, and hasn't been tested here at so high a charge, so what rests on that state is less sure than usual.", "In the study in r²SCAN, the last hole at a charge of +5 is bound hardly more deeply, if at all, than one that traps itself in the perfect crystal, which gains 0.40 eV with its self-interaction avoided. So it may belong or pass to the host, and that charge may not be stable."]}, "run_times": ["HSE06 single point, with a search for lower states, in our DFT code (72 atoms): 380 s on 8 vCPUs (AMD EPYC).", "HSE06 relaxation, with a search for lower states, in our DFT code, 2 runs (72 to 73 atoms): 234 to 2,469 s each on 8 vCPUs (AMD EPYC, Intel Xeon).", "HSE06 band edges of the host in our DFT code (12 atoms): 18 s on 16 vCPUs (AMD EPYC).", "HSE06 relaxation of the host's own cell in our DFT code (12 atoms): 77 s on 8 vCPUs (AMD EPYC).", "HSE06 band edges of the host in our DFT code (12 atoms): 34 s on 8 vCPUs (AMD EPYC).", "HSE06 relaxation, with a search for lower states, in our DFT code, 7 runs (73 atoms): 21 to 56 s each on one H200.", "HSE06 relaxation, with a search for lower states, in our DFT code, 3 runs (73 atoms): 27 to 33 s each on one H100.", "DD-RSH-CAM single point, with a search for lower states, in our DFT code (72 atoms): 658 s on 8 vCPUs (AMD EPYC).", "DD-RSH-CAM relaxation, with a search for lower states, in our DFT code, 2 runs (72 to 73 atoms): 457 to 3,710 s each on 8 vCPUs (AMD EPYC, Intel Xeon).", "DD-RSH-CAM band edges of the host in our DFT code (12 atoms): 44 s on 16 vCPUs (AMD EPYC).", "DD-RSH-CAM relaxation of the host's own cell in our DFT code (12 atoms): 110 s on 8 vCPUs (AMD EPYC).", "DD-RSH-CAM band edges of the host in our DFT code (12 atoms): 155 s on 8 vCPUs (Intel Xeon).", "DD-RSH-CAM relaxation, with a search for lower states, in our DFT code, 3 runs (73 atoms): 44 to 89 s each on one H100.", "DD-RSH-CAM relaxation, with a search for lower states, in our DFT code, 7 runs (73 atoms): 37 to 76 s each on one H200.", "HSE06 single point, with a search for lower states, in our DFT code (73 atoms): 33 s on one H200.", "DD-RSH-CAM single point, with a search for lower states, in our DFT code (73 atoms): 40 s on one H100.", "HSE06 single point of a reference in our DFT code (2 atoms): 45 s on 8 vCPUs (AMD EPYC).", "r²SCAN single point, with a search for lower states, in our DFT code, 8 runs (72 to 73 atoms): 57 to 151 s each on 8 vCPUs (AMD EPYC).", "r²SCAN single point of a reference in our DFT code (2 atoms): 10 s on 8 vCPUs (AMD EPYC).", "G₀W₀ of the host in our DFT code (12 atoms): 7 s on 32 vCPUs (AMD EPYC).", "G₀W₀ of a doped supercell in our DFT code, 3 runs (73 atoms): 78 to 88 s each on 16 vCPUs (AMD EPYC)."]}